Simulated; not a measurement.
{"property": "binding energies and charge levels of a defect pair", "host": "β-Ga₂O₃", "formula": "Ga2O3", "space_group": "C2/m", "defect": "Be on a site of Ga next to In on a site of Ga", "symbol": "Be_Ga–In_Ga", "method": "The defects' values and the gaps are calculated by DFT, and not measured. The main ones are the hybrid HSE06's, with PBE0's and r²SCAN's beside them where those were obtained. The program is the DFT code, a plane-wave PAW code, at 420 eV, with one mean-value k-point in each supercell. In every functional the cell is held at r²SCAN's lattice, and the host's sites and the distances between them are r²SCAN's. At each charge r²SCAN relaxed many starts in the small cell (sites, bonds made or broken, spins and random moves), and the best of those in the main cell. HSE06 then relaxed the best few at the charges that might be stable, with further starts where a carrier might settle on one atom. PBE0, whose gap is wider, relaxed HSE06's lowest states again. Charged cells have Kumagai and Oba's correction (Phys. Rev. B 89, 195205), by our own code, with the static permittivity. Band edges are the perfect crystal's in the same functional, a hybrid's from a coarse mesh plus r²SCAN's change to a fine one, and they aren't shifted to the measured gap. As a check of the size, r²SCAN's lowest structures were relaxed again in the large cell. There is no spin–orbit coupling, dispersion term or vibrational energy. Each run's spin is collinear and fixed. Open shells with no net spin were tried only on dangling bonds in a covalent crystal, or where some moments had turned over by themselves. Holes on separate anions were mostly tried only with parallel spins, so their net spin is undecided.", "known_error": "Against 60 measured levels of pairs, most of them in Si and none a deep one in an oxide, this method's HSE06 missed by 0.09 eV on average and by at most 0.42, so close levels or spins may be in the wrong order, and 14 of the 60 came out metastable or at or beyond a band's edge. Against 18 measured binding energies HSE06 missed by 0.21 eV on average and by at most 0.74, nearly always binding too strongly. Other functionals' values weren't checked against measurements. Levels in wide-gap oxides and nitrides are probably less sure, since they move with the share of exact exchange. The large cell moved about 95% of r²SCAN's levels and bindings by 0.09 eV or less, though it tends to move a layered host's further. Searching 61 defects again, with three times the random moves, found a lower state in HSE06 for 5 of them, by 0.2 to 0.5 eV, and at 7 of 183 stable charges.", "definitions": "The two parts are nearest neighbours of their kinds of site, and an interstitial lies beside its partner or on an atom beside it. A binding energy is the separate parts' energy less the pair's, so it's positive where they attract. At a fixed charge the parts share it in the cheapest way that their counted states allow, which may leave a hole (h⁺) or an electron (e⁻) to the crystal. At a given Fermi level each has its own stable charge, and electrons come and go at that level. A neutral defect is the lowest of its neutral state and its charged ones with their carriers given to the crystal, at the band's edge or self-trapped. Each charge has the lowest sites, shape and spin that were found for it, so a level may join states on unlike sites. Levels are thermodynamic. Stable charges, structures and unlabelled values are HSE06's. A level at or just beyond an edge is of a localised state, and may lie inside the real gap, above all where HSE06's is too narrow. Another functional's values are for the same charges, from its own valence band, and may lie outside its own gap. They're left out where no such state was obtained in it, or its lowest isn't counted. A state isn't counted if a carrier has over 30% of its weight spread on the far half of the atoms, so shallow, hydrogen-like levels are missing, and such a donor or acceptor shows as charged across the gap. Nor is one in which the host breaks down at an extreme charge, by joining its anions with more holes than the parts bring or by further atoms leaving their sites, though most that have a milder charge's shape do count, as do most pairs with v_O at +2. Such states weren't searched in full. A state's energy is its cell's less the perfect cell's, with its electrons exchanged at the valence band's top and no reservoir for its atoms. Its nearest atoms are in Å from its middle. An atom's moment is the spin in its share of the cell, which can be a neighbour's dangling bond's. A small v is a vacancy.", "notes_with_values_in_HSE06_unless_they_name_another_method": ["Some of these results are doubtful; see the notes after them."], "band_gap_eV": {"HSE06": 4.18, "PBE0": 4.9, "r2SCAN": 3.03}, "binding_energies": {"at_fixed_charge": [{"reaction": "Be_Ga(+1) + In_Ga(0) → Be_Ga–In_Ga(+1)", "binding_eV": {"HSE06": 0.05, "PBE0": 0.05, "r2SCAN": 0.11, "r2SCAN_in_the_large_cell": 0.1}}, {"reaction": "Be_Ga(0) + In_Ga(0) → Be_Ga–In_Ga(0)", "binding_eV": {"HSE06": 0.04, "PBE0": 0.04, "r2SCAN": 0.1, "r2SCAN_in_the_large_cell": 0.1}}, {"reaction": "Be_Ga(-1) + In_Ga(0) → Be_Ga–In_Ga(-1)", "binding_eV": {"HSE06": 0.08, "PBE0": 0.08, "r2SCAN": 0.08, "r2SCAN_in_the_large_cell": 0.07}}], "by_fermi_level_in_HSE06": [{"fermi_level": "the host's own trapped hole's", "reaction": "Be_Ga(+1) + In_Ga(0) → Be_Ga–In_Ga(+1)", "doubt": "Undecided, since in HSE06 it would move by -0.8 eV with the rearranged states that aren't counted.", "binding_eV": {"HSE06": 0.05}}, {"fermi_level": "mid-gap", "reaction": "Be_Ga(-1) + In_Ga(0) → Be_Ga–In_Ga(-1)", "binding_eV": {"HSE06": 0.08}}, {"fermi_level": "the conduction band's bottom", "reaction": "Be_Ga(-1) + In_Ga(0) → Be_Ga–In_Ga(-1)", "binding_eV": {"HSE06": 0.08}}], "between_neutral_defects_in_HSE06": {"binding_eV": {"HSE06": 0.04}, "with_their_carriers_in_the_crystal": []}, "further_apart_in_r2SCAN": {"charge": -1, "about": "Some pairings beyond nearest neighbours, on the nearest pair's kinds of site, each relaxed once at its spin, with no search. A negative energy means that it's bound more strongly.", "pairings": [{"sites_apart_Å": 4.47, "energy_above_the_nearest_pair_eV": {"r2SCAN": 0.09}}]}}, "stable_charges_in_HSE06": [1, 0, -1], "charge_transition_levels": [{"transition": "(+1/0)", "above_valence_band_eV": {"HSE06": 0.56, "PBE0": 0.94, "r2SCAN": -0.09, "r2SCAN_in_the_large_cell": -0.07}, "below_conduction_band_in_HSE06_eV": 3.62}, {"transition": "(0/-1)", "above_valence_band_eV": {"HSE06": 1.16, "PBE0": 1.55, "r2SCAN": 0.42, "r2SCAN_in_the_large_cell": 0.42}, "below_conduction_band_in_HSE06_eV": 3.02}], "parts_alone": {"Be_Ga": {"stable_charges_in_HSE06": [1, 0, -1], "charge_transition_levels": [{"transition": "(+1/0)", "above_valence_band_eV": {"HSE06": 0.55, "PBE0": 0.94, "r2SCAN": -0.1, "r2SCAN_in_the_large_cell": -0.08}, "below_conduction_band_in_HSE06_eV": 3.63}, {"transition": "(0/-1)", "above_valence_band_eV": {"HSE06": 1.2, "PBE0": 1.59, "r2SCAN": 0.4, "r2SCAN_in_the_large_cell": 0.39}, "below_conduction_band_in_HSE06_eV": 2.99}]}, "In_Ga": {"stable_charges_in_HSE06": [0], "charge_transition_levels": []}}, "states": [{"method": "HSE06", "charge": 1, "stable_for_fermi_levels_eV": [0.0, 0.56], "net_spin_μB": 2, "structure": "One Be lies on a 4-fold site of Ga, with 4 O at 1.60 to 1.76 Å. One In lies on a 6-fold site of Ga, with 6 O at 2.06 to 2.26 Å. Those two atoms are 3.49 Å apart. Its largest moments, in μB, are 0.91 on O, 0.73 on O and 0.23 on O.", "energy_eV": {"HSE06": 1873.878}, "of_which_Kumagai_Oba_correction_eV": 0.121, "nearest_atoms": ["Be 0.04 0.73 1.58", "In -0.04 -0.73 -1.58", "O 0.97 -0.57 1.58", "O -1.22 0.79 2.57", "O 0.95 2.19 1.78", "O -0.31 0.97 -0.13", "O 1.99 -0.70 -1.23", "O -0.43 -2.37 -0.38", "O -2.04 -0.68 -2.33", "O 0.10 0.90 -3.01", "O 0.09 -2.32 -3.08", "O 0.53 2.33 4.13"], "next_state_found": {"method": "HSE06", "higher_by_eV": {"HSE06": 0.05}, "net_spin_μB": 2, "structure": "One Be lies on a 4-fold site of Ga, with 4 O at 1.59 to 1.75 Å. One In lies on a 6-fold site of Ga, with 6 O at 2.06 to 2.25 Å. Those two atoms are 3.58 Å apart. Its largest moments, in μB, are 0.89 on O, 0.74 on O and 0.21 on O."}}, {"method": "HSE06", "charge": 0, "stable_for_fermi_levels_eV": [0.56, 1.16], "net_spin_μB": 1, "structure": "One Be lies on a 4-fold site of Ga, with 4 O at 1.61 to 1.85 Å. One In lies on a 6-fold site of Ga, with 6 O at 2.06 to 2.22 Å. Those two atoms are 3.52 Å apart. Its largest moments, in μB, are 0.89 on O.", "energy_eV": {"HSE06": 1874.439}, "of_which_Kumagai_Oba_correction_eV": 0, "nearest_atoms": ["Be 0.08 0.77 1.58", "In -0.08 -0.77 -1.58", "O 0.95 2.12 1.62", "O 0.93 -0.61 1.57", "O -1.24 0.75 2.58", "O -0.38 0.94 -0.20", "O 1.95 -0.76 -1.24", "O -0.47 -2.41 -0.39", "O -2.08 -0.73 -2.33", "O 0.06 0.86 -3.03", "O 0.05 -2.37 -3.08"], "next_state_found": {"method": "HSE06", "higher_by_eV": {"HSE06": 0.04}, "net_spin_μB": 1, "structure": "One In lies on a 6-fold site of Ga, with 6 O at 2.07 to 2.19 Å. One Be lies on a 4-fold site of Ga, with 4 O at 1.60 to 1.93 Å. Those two atoms are 3.26 Å apart. Its largest moments, in μB, are 0.91 on O."}}, {"method": "HSE06", "charge": -1, "stable_for_fermi_levels_eV": [1.16, 4.18], "net_spin_μB": 0, "structure": "One Be lies on a 4-fold site of Ga, with 4 O at 1.65 to 1.80 Å. One In lies on a 6-fold site of Ga, with 6 O at 2.07 to 2.27 Å. Those two atoms are 3.20 Å apart.", "energy_eV": {"HSE06": 1875.602}, "of_which_Kumagai_Oba_correction_eV": 0.17, "nearest_atoms": ["Be 0.09 0.76 1.40", "In -0.09 -0.76 -1.40", "O 0.99 2.11 1.71", "O -0.41 0.87 -0.16", "O 0.96 -0.66 1.62", "O -1.24 0.72 2.62", "O -0.47 -2.47 -0.29", "O 1.98 -0.81 -1.20", "O -2.08 -0.80 -2.27", "O 0.06 0.81 -2.96", "O 0.06 -2.40 -2.97"], "next_state_found": {"method": "HSE06", "higher_by_eV": {"HSE06": 0.03}, "net_spin_μB": 0, "structure": "One In lies on a 6-fold site of Ga, with 6 O at 2.07 to 2.18 Å. One Be lies on a 4-fold site of Ga, with 4 O at 1.65 to 1.81 Å. Those two atoms are 3.43 Å apart."}}], "search": {"charges_tried": [-3, -2, -1, 0, 1, 2], "r2SCAN_relaxations_in_the_small_cell": 322, "r2SCAN_relaxations_in_the_main_cell": 33, "HSE06_relaxations": 24}, "host_crystal": {"lattice": "relaxed in r²SCAN", "primitive_cell_Å": ["0.0000 3.0389 0.0000", "-1.3883 0.0000 5.6397", "6.1273 -1.5195 0.0024"], "atoms_Å": ["Ga 0.7000 0.0000 1.6630", "Ga 4.0390 1.5195 3.9792", "Ga 3.9246 0.0000 1.0480", "Ga 0.8144 1.5195 4.5941", "O 1.1667 0.0000 3.4363", "O 3.5723 1.5195 2.2059", "O 2.0360 0.0000 0.3591", "O 2.7030 1.5195 5.2830", "O 5.0319 0.0000 4.2674", "O -0.2929 1.5195 1.3748"], "static_permittivity_in_r2SCAN_xx_yy_zz": [10.2, 10.4, 12.2], "supercells": {"small": {"atoms": 80, "nearest_image_Å": 9.5}, "main": {"atoms": 170, "nearest_image_Å": 12.6, "matrix": [[-2, -2, -1], [-4, 1, 0], [1, -1, -2]], "k_point": [0.23, -0.188, -0.083]}, "large": {"atoms": 340, "nearest_image_Å": 16.3}}}, "notes_on_the_results": {"notes_with_values_in_HSE06_unless_they_name_another_method": ["Be_Ga(+2) has a state in which atoms of the host have joined or left their sites to take the further holes, which isn't counted. It would lie under the less positive charges for a Fermi level below 0.79 eV.", "In HSE06 the host traps a hole by itself, 0.24 eV from the band's edge, so a further one that a defect holds no more than 0.05 eV deeper isn't counted."]}, "run_times": ["search of many r²SCAN relaxations, four at a time, in the small cell, 8 runs (80 atoms): 548 to 1,466 s each on 16 vCPUs (AMD EPYC).", "r²SCAN relaxation, in the main cell, 35 runs: 52 to 472 s each on 8 vCPUs (AMD EPYC, Intel Xeon).", "HSE06 band edges, in the primitive cell (10 atoms): 16 s on 32 vCPUs (AMD EPYC).", "r²SCAN band edges, in the primitive cell, 2 runs (10 atoms): 4 to 44 s each on 32 vCPUs (AMD EPYC).", "HSE06 relaxation, in the main cell, 25 runs: 6 to 21 s each on one H100.", "r²SCAN relaxation, in the large cell: 58 s on 32 vCPUs (AMD EPYC).", "r²SCAN relaxation, in the large cell, 4 runs: 6 to 26 s each on one H100.", "PBE0 relaxation, in the main cell, 5 runs: 6 to 12 s each on one H100.", "PBE0 band edges, in the primitive cell (10 atoms): 13 s on 32 vCPUs (AMD EPYC)."]}